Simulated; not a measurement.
{"formula": "Cu2HgSiTe4", "space_group": "I-42m", "property": "point defect", "of": {"defect": "Si on Cu's site"}, "method": {"name": "HSE06 supercell at one k-point, with the atoms relaxed from where r²SCAN+rVV10 left them after a search in PBEsol, and corrected for its size, with r²SCAN+rVV10's changes of energy in a larger supercell of 128 atoms", "program": "VASP 6.6.1, with our DFT code for the band gap and the permittivities, our DFT code for the step to the valence-band top and the gap's change on relaxing, and pydefect 0.10.1 for the correction", "known_error": "This sort of defect wasn't checked systematically, but donors' levels deeper than 0.1 eV were 0.3 eV from measured ones on average, and anion vacancies' 0.5 eV; those tests had no larger supercell and no relaxation in the hybrid. Any check of this hybrid's levels against measurement, here or in the notes, used r²SCAN's step from the supercell's highest filled level to the valence-band top. None was repeated with the hybrid's own step, which is used here. That step is calculated in our DFT code, and is taken to be the same in VASP."}, "notes": ["The remaining notes are on the crystal's structure and ground state.", "The ground state's two gaps alone don't show whether spin–orbit coupling has inverted the bands.", "r²SCAN+rVV10 puts Cu's and Ag's filled d levels too high, so such a compound's gap is typically 0.6 to 1.1 eV too narrow, and can close.", "With spin–orbit coupling a gap in r²SCAN+rVV10 is usually too narrow, unless the bands are inverted, so it needn't be nearer the real one than the gap without."], "caution": "Some of these results are doubtful; see the notes after them.", "values": {"host_band_gap_eV": 0.9, "stable_charges": [3, 1, -1], "transition_levels": [{"charges": "+3/+1", "above_valence_band_eV": 0.15, "below_conduction_band_eV": 0.75}, {"charges": "+1/-1", "above_valence_band_eV": 0.67, "below_conduction_band_eV": 0.22}]}, "structure": {"cell": {"a": 6.116, "c": 11.78}, "sites": [["Cu", "4d", 0, 0.5, 0.25], ["Hg", "2a", 0, 0, 0], ["Si", "2b", 0, 0, 0.5], ["Te", "8i", 0.2295, 0.2295, 0.3646]], "relaxed_in": "r²SCAN+rVV10", "starting_structure": "a calculated one from the Materials Project"}, "ground_state": {"method": "r²SCAN+rVV10", "program": "our DFT code", "energy_above_hull_meV_per_atom": 0, "magnetic_order": "none"}, "notes_on_the_results": {"notes": ["Charges from +3 to −1 were calculated, in a supercell of 48 atoms whose images lie 11.3 Å apart. There, at one mean-value k-point, away from Γ, VASP relaxed 17 defect structures with PBEsol, and then, with r²SCAN+rVV10, the best at each charge that the defect held. A relaxation stops, often at its first step in the second functional, once it is predicted to gain under 4 meV more in the first or 8 meV in the second, and that gain is counted. One that runs out of steps may have up to 50 meV left. The size correction (after Kumagai and Oba) uses a static permittivity of 13.5 to 16.0 by axis, from our DFT code's perturbation theory with r²SCAN. That functional gives this crystal a direct gap of only 0.36 eV, so the permittivity is a rough one, from a coarse k-mesh that avoids the points of high symmetry.", "VASP then relaxed the perfect cell and five of the defect's structures in HSE06, on the same lattice but without dispersion forces. The perfect cell's atoms moved by up to 0.03 Å, which gained 0.10 eV, and the defect's structures were given the same moves beforehand. The valence-band top is the perfect cell's highest level, moved by HSE06's own step from its k-point to the true top. The gap of 0.90 eV is HSE06's by our DFT code on r²SCAN's structure, plus the 0.05 eV by which relaxing widened it in the crystal's own cell. These values leave out spin–orbit coupling, which narrows the ground state's gap by 0.16 eV. The step from the perfect cell's highest filled level to the valence-band top is 0.20 eV, by two HSE06 runs in our DFT code: the relaxed perfect supercell at its one k-point, and the crystal's own cell on a k-mesh, with its atoms given that part of the supercell's moves which keeps the crystal's symmetry. Having only one k-point shifts that level, usually downwards through the exact exchange, and counting the step from it cancels that error.", "With r²SCAN+rVV10, VASP also relaxed the states that are stable or nearly so in a larger supercell, of 128 atoms whose images lie 17.0 Å apart, and corrected them likewise. That changed their energies by +0.03 eV at +3, 0.00 eV at +2, +0.04 eV at +1, +0.27 eV at 0 and +0.29 eV at −1. HSE06 wasn't run in that cell, and its energies at those charges are given the same changes. A still larger cell might move a level by up to as much again, either way.", "As the Fermi level rises through the gap, the defect's charge goes from +3 to +1, then −1. (+3/+1) lies 0.15 eV above the valence-band top and 0.75 eV below the conduction-band bottom. It takes more than one electron at once (negative U), and there the charge +2 lies 0.15 eV higher. (+1/−1) lies 0.67 eV above the valence-band top and 0.22 eV below the conduction-band bottom. It takes more than one electron at once (negative U), and there the charge 0 lies 0.22 eV higher by a hydrogen-like estimate.", "Counting from the valence-band top, the study from r²SCAN+rVV10's energies, in HSE06's gap of 0.85 eV on r²SCAN's structure, has (+3/+1) at 0.15 eV; (+1/−1) at 0.68 eV.", "At a charge of +3, it has 4 Te at 2.57 Å, where Cu had 4 Te at 2.57 Å. At a charge of +1, it has 1 Cu at 2.55 Å, 3 Te at 2.69 to 2.87 Å, 1 Hg at 2.97 Å and 1 Si at 3.08 Å, where Cu had 4 Te at 2.57 Å (of which 1 Te is now 4.50 Å away), and lies 2.1 Å off the site. At a charge of −1, it has 1 Cu at 2.31 Å, 1 Hg at 2.43 Å and 2 Te at 2.70 Å, where Cu had 4 Te at 2.57 Å (of which 3 Te are now 3.45 to 5.23 Å away), and lies 2.8 Å off the site, and one Cu atom has moved 1.0 Å towards the defect's site.", "The defect's own relaxation in HSE06 gained 0.04 eV at +3, 0.03 eV at +2, 0.04 eV at +1, 0.03 eV at 0 and 0.05 eV at −1.", "The following capture's numbers are only for information, and aren't settled, since one of its two states isn't counted as stable. At a charge of +3 the defect can capture an electron from the conduction-band bottom, which frees 0.59 eV. The atoms then move, by 4.7 amu^½ Å in mass-weighted distance, and give 0.26 eV to phonons, so the emission peaks at 0.34 eV. By the forces that set off that motion, the phonons' mean energy is 20 meV, and so the Huang–Rhys factor is 13. That makes the band 0.17 eV wide at half its height in the cold, and 0.28 eV at 300 K. The two states' parabolas cross 0.11 eV up, which is the classical barrier to capture without light. Any error in HSE06's gap passes into these energies. This capture is at the level (+3/+2), 0.30 eV above the valence-band top and 0.59 eV below the conduction-band bottom. That isn't among the levels above, since the state at a charge of +2 misses being stable by 0.15 eV where it comes nearest. In that state, with one unpaired electron and 76% of the atoms' spin on one Si and four Te, it has 4 Te at 2.65 to 2.70 Å, where Cu had 4 Te at 2.57 Å.", "That near the valence-band top, and at so high a charge, (+3/+1) may not lie in the gap at all, given the error of the correction for the cell's size.", "At a charge of +1 and −1 it has moved so far that it is really an interstitial beside a vacancy. Only the nearest neighbours are listed, so longer bonds may be left out."]}, "run_times": {"this_property": ["Our DFT code, r²SCAN single point, 2 runs (8 atoms): 7 s (75 k-points) and 16 s (200 k-points) on 4 vCPUs (AMD EPYC).", "Our DFT code, r²SCAN single point with band energies, 4 runs (8 atoms, 5×5×5 k-mesh): from 11 s (bands at 3 k-points) to 19 s (bands at 70 k-points) on 4 vCPUs (AMD EPYC), summing to 55 s.", "Our DFT code, HSE06 single point with band energies (8 atoms, 75 k-points, bands at 2 k-points): 59 s on 16 vCPUs (AMD EPYC).", "Our DFT code, HSE06 single point (8 atoms, 75 k-points): 40 s on 16 vCPUs (AMD EPYC).", "Our DFT code, r²SCAN DFPT permittivity and Born charges with their ground state (8 atoms, 75 k-points): 3.9 min on 16 vCPUs (AMD EPYC).", "Our DFT code, r²SCAN DFPT Γ-point phonons with their ground state (8 atoms, 75 k-points): 12 min on 16 vCPUs (AMD EPYC).", "pydefect, finite-size charge corrections, 32 runs: 2 to 4 s each on 4 vCPUs (AMD EPYC), summing to 1.7 min.", "Our DFT code, HSE06 single point of the perfect supercell for the step to the valence-band top (48 atoms, 1 k-point): 20 s on 16 vCPUs (Intel Xeon).", "Our DFT code, HSE06 single point with band edges, on the relaxed atoms, for the step to the valence-band top (8 atoms, 125 k-points): 23 s on 16 vCPUs (Intel Xeon).", "Our DFT code, HSE06 single point with band edges for the step to the valence-band top (8 atoms, 125 k-points): 22 s on 16 vCPUs (Intel Xeon).", "Its runs, timed or not, include those on the perfect crystal, and the semilocal search for the defect's structures."]}}